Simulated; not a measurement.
{"film": "organosilicate glass (SiCOH) with CH₂ as a quarter of its bridges", "gas": "HF", "bond": "Si–C", "reaction": "Si–C + HF → Si–F + H–C", "method": "Plane-wave PAW DFT in VASP 6.6.1, at Γ, in fixed periodic cells with one molecule and no spin. The learned potential PET-MAD, with D3(BJ), proposed paths from each bond's roomiest sides, chose the bonds that DFT repeats, and chose the optimiser's steps. r²SCAN+rVV10 converged every minimum and saddle on its own forces at 400 eV, and relaxed down both sides of each saddle. Vibrations, and the energies that an outcome or a doubt quotes, are also at those settings. The other energies are single points at those structures, at 600 eV and with harder PAW datasets for most non-metals, in r²SCAN+rVV10, r²SCAN, rev-vdW-DF2 and PBE0-D3(BJ), of which the last three may prefer other structures. The top and the products were also tried as a triplet and with opposed spins, in r²SCAN+rVV10.", "cells": "The film is modelled by 5 periodic cells, with no surface, which were chosen from 12 for a low energy and a wide gap. Each was built from chosen groups, with no dangling bond, by Wooten, Winer and Weaire's bond switching on our own rough springs, at a chosen 1.75 g/cm³, so its chemistry is assumed, and a deposited film has more defects. The learned potential PET-MAD-S 1.6 then relaxed each, with or without a brief anneal, and kept whichever of 50 or more local disturbances lowered it, and r²SCAN+rVV10 relaxed it to zero stress. This record uses 3 of them, with their atoms relaxed again in VASP.", "atoms_in_a_cell": {"Si": 32, "C": 16, "O": 48, "H": 32}, "check_against_measurements": "These reactions missed our check against the literature, which is thin, and covers only H₂O and H₂ at Si–O, Ge–O, Si–Si and Si–N. With zero-point energies, r²SCAN+rVV10's lowest energies of reaction were 0.5 to 1.6 eV under four measured enthalpies, in silica, a sodium silicate and amorphous silicon, with one sign right. That mean error of 1.1 eV, or 530% of their size, misses both our first mark of 35% and the looser 0.3 eV that replaced it. Looking afterwards, we found each measured value between our lowest and typical ones, so these quickly made cells' most strained bonds are probably weaker than those that such measurements see. Only two of three measured orders were right, as H₂ came out harder to free from silicon than from its nitride. Two barriers met their mark of 25% on average, which says little: H₂'s release from silicon was 36% too high, and SiO₂'s typical barrier for H₂O matched a value that a model only extrapolates from the growth of cracks.", "known_errors": "In 14 such reactions of small molecules, all four functionals put the top too low against CCSD(T), by 0.16 to 0.23 eV on average (12 to 18%). So their agreement doesn't bound the error, and a rate may be 10³ to 10⁴ times too high at 25 °C, though tunnelling would raise the true one. Their energies of reaction were 0.03 to 0.05 eV off (4 to 8%). At 26 bonds in films, none of them a sulphide or selenide, our second DFT code agreed in r²SCAN+rVV10 to about 0.01 eV (1 to 2%). So did a 2×2×2 mesh, but for In₂O₃ and silicon's Si–Si, where it was 0.05 to 0.08 eV higher (3 to 13%). The search can miss the molecule's lowest pose near a bond, which leaves a barrier too low. The rest is by the learned potential. In a cell twice as wide, tops moved by 0.05 eV on average (3%) and products by 0.08 eV (13%), mostly down. The choice of random bonds leaves a typical value unsure by about 0.2 eV (11% of a top, and 27% of an energy of reaction), and a lowest value depends on these cells' few most strained bonds. In eight cases of silicon's compounds with no metal, a search with twice the effort moved no lowest or median top or energy of reaction by over 0.07 eV (7% of their mean size).", "definitions": "The molecule H–Y splits across one of the film's bonds M–X, to give M–Y and X–H. Here M is Si, X is C, and Y is the molecule's F. Energies over the free gas include the strain of making room in a cell of fixed volume, which a surface would spare, and which can outweigh the bonds' own energies in a dense film or for a large molecule. The molecule reacts alone, inside the film. A second molecule, a surface, a charge or a radical can lower the barrier greatly. Other reactions, as where H goes to an atom that isn't bonded to M, weren't searched, and may be easier or end lower. These products too may lie lower once they have moved further apart. The top is the path's highest saddle, and the barrier counts from the lowest minimum found before it, which is usually the intact molecule near the bond or bound to M. Its way through the film to that minimum isn't included, and may be the slower step. The potential also proposed other forms of the molecule and of the products near the path's two ends, and the ways between those and the path weren't followed. The energy of reaction is that of the products' lowest form found. Where the film relaxed lower once the gas was taken away, energies count from that. Rates are for one bond, by harmonic transition-state theory, with no tunnelling or back reaction. Only the molecule, M, X and X's own H vibrate, none more softly than 60 cm⁻¹. A prefactor goes with the barrier as given, and so holds the zero-point term. The rate at 1 bar is the rate once there times the chance that a molecule is there, in equilibrium with an ideal gas, and free energies have each gas at 1 bar. The film needn't last at these temperatures.", "search": "The cells have 96 such bonds. The potential searched 24 at random, and 24 more whose tops or products were their cell's lowest in a quicker look at the rest. At the random ones it found a saddle at 24. Those counts aren't DFT's.", "summary_eV": {"the lowest top over the free gas": {"r²SCAN+rVV10": 1.06, "r²SCAN": 1.19, "rev-vdW-DF2": 1.13, "PBE0-D3(BJ)": 1.22}, "the barrier at the bond with the lowest top": {"r²SCAN+rVV10": 1.6, "r²SCAN": 1.6, "rev-vdW-DF2": 1.59, "PBE0-D3(BJ)": 1.68}, "the lowest energy of reaction": {"r²SCAN+rVV10": -1.72, "r²SCAN": -1.62, "rev-vdW-DF2": -1.53, "PBE0-D3(BJ)": -1.61}, "a typical top over the free gas": {"r²SCAN+rVV10": 1.5, "r²SCAN": 1.64, "rev-vdW-DF2": 1.53, "PBE0-D3(BJ)": 1.68, "note": "It's over 3 bonds."}, "a typical barrier": {"r²SCAN+rVV10": 2.04, "r²SCAN": 2.05, "rev-vdW-DF2": 2.0, "PBE0-D3(BJ)": 2.14, "note": "It's over 3 bonds."}, "a typical energy of reaction": {"r²SCAN+rVV10": -0.76, "r²SCAN": -0.61, "rev-vdW-DF2": -0.62, "PBE0-D3(BJ)": -0.56, "note": "It's over 3 bonds."}}, "methods_agree_on": {"the sign of the lowest energy of reaction": true, "the sign of a typical energy of reaction": true, "the order of the bonds' tops": true, "the order of their energies of reaction": true}, "bonds": [{"cell": 1, "atoms_M_and_X": [9, 35], "chosen_for": "a low top", "outcome": "The path has one saddle.", "over_the_free_gas_and_the_bare_film_eV": {"before the top": {"r²SCAN+rVV10": -0.47, "r²SCAN": -0.31, "rev-vdW-DF2": -0.36, "PBE0-D3(BJ)": -0.29}, "top": {"r²SCAN+rVV10": 1.13, "r²SCAN": 1.27, "rev-vdW-DF2": 1.2, "PBE0-D3(BJ)": 1.34}, "products": {"r²SCAN+rVV10": -1.45, "r²SCAN": -1.35, "rev-vdW-DF2": -1.24, "PBE0-D3(BJ)": -1.24}}, "barrier_eV": {"r²SCAN+rVV10": 1.59, "r²SCAN": 1.58, "rev-vdW-DF2": 1.56, "PBE0-D3(BJ)": 1.63}, "r²SCAN+rVV10": {"zero-point_energies_to_add_eV": {"before the top": 0.09, "top": 0.01, "products": 0.12}, "top's_imaginary_wavenumber_with_the_rest_of_the_film_held_per_cm": 191, "bare_film": {"M's_neighbours_Å": "O 1.64, O 1.65, C 1.86, C 1.87", "X's_neighbours_Å": "H 1.10, H 1.10, Si 1.86, Si 1.87", "angles_at_X_from_M_degrees": [105, 106, 126], "distances_Å": {"M–X": 1.86}, "Bader_charges": {"M": 3.04, "X": -1.46}, "gap_at_Γ_eV": {"r²SCAN+rVV10": 5.5, "PBE0-D3(BJ)": 7.17}}, "before the top": {"distances_Å": {"M–X": 1.86, "M–Y": 3.11, "Y–H": 0.96, "X–H": 2.7}, "Bader_charges": {"M": 3.04, "X": -1.46, "Y": -0.8, "H": 0.75}, "Y's_neighbours_Å": "H 0.96", "gap_at_Γ_eV": {"r²SCAN+rVV10": 5.66, "PBE0-D3(BJ)": 7.33}}, "top": {"distances_Å": {"M–X": 2.06, "M–Y": 2.11, "Y–H": 1.43, "X–H": 1.19}, "Bader_charges": {"M": 3.05, "X": -1.35, "Y": -0.82, "H": 0.37}, "gap_at_Γ_eV": {"r²SCAN+rVV10": 5.69, "PBE0-D3(BJ)": 7.35}}, "products": {"distances_Å": {"M–X": 3.4, "M–Y": 1.6, "Y–H": 2.37, "X–H": 1.09}, "Bader_charges": {"M": 3.16, "X": -0.73, "Y": -0.86, "H": 0.05}, "Y's_neighbours_Å": "Si 1.60", "gap_at_Γ_eV": {"r²SCAN+rVV10": 5.49, "PBE0-D3(BJ)": 7.17}}, "atoms_about_M_at_the_top_Å": "Si(M) 0.00 0.00 0.00; O 0.54 -0.75 1.33; O -1.61 0.15 0.42; C -0.14 -0.60 -1.76; H(H) 1.31 1.29 -0.36; C(X) 0.49 1.99 0.13; F(Y) 2.05 0.07 -0.49; H -0.59 2.12 -0.01; H -0.14 -1.70 -1.73; H 0.76 -0.34 -2.32; H 0.75 2.16 1.18; Si 1.92 -1.48 1.79; Si 0.99 3.44 -1.01; O 3.19 -0.47 1.98; O 0.13 3.22 -2.39; O 2.54 3.36 -1.39; H 4.26 1.28 -1.60; O 4.63 -1.29 -0.09; C 0.42 4.97 -0.13", "rates": {"25 °C": {"log10_prefactor_per_s": 13.6, "log10_rate_once_there_per_s": -13.3, "log10_rate_at_1_bar_per_s": -13.7, "its_range_over_the_methods": [-17.2, -13.7], "free_energy_of_reaction_eV": -0.92}, "400 °C": {"log10_prefactor_per_s": 12.9, "log10_rate_once_there_per_s": 1.0, "log10_rate_at_1_bar_per_s": -3.1, "its_range_over_the_methods": [-4.7, -3.1], "free_energy_of_reaction_eV": -0.37}, "900 °C": {"log10_prefactor_per_s": 12.7, "log10_rate_once_there_per_s": 5.9, "log10_rate_at_1_bar_per_s": 0.6, "its_range_over_the_methods": [-0.3, 0.6], "free_energy_of_reaction_eV": 0.35}}}}, {"cell": 2, "atoms_M_and_X": [12, 33], "chosen_for": "being typical", "outcome": "The path has one saddle.", "over_the_free_gas_and_the_bare_film_eV": {"before the top": {"r²SCAN+rVV10": -0.53, "r²SCAN": -0.39, "rev-vdW-DF2": -0.46, "PBE0-D3(BJ)": -0.45}, "top": {"r²SCAN+rVV10": 1.5, "r²SCAN": 1.64, "rev-vdW-DF2": 1.55, "PBE0-D3(BJ)": 1.7}, "products": {"r²SCAN+rVV10": -0.61, "r²SCAN": -0.48, "rev-vdW-DF2": -0.51, "PBE0-D3(BJ)": -0.39}}, "barrier_eV": {"r²SCAN+rVV10": 2.03, "r²SCAN": 2.03, "rev-vdW-DF2": 2.01, "PBE0-D3(BJ)": 2.15}, "r²SCAN+rVV10": {"zero-point_energies_to_add_eV": {"before the top": 0.08, "top": -0.02, "products": 0.13}, "top's_imaginary_wavenumber_with_the_rest_of_the_film_held_per_cm": 483, "bare_film": {"M's_neighbours_Å": "O 1.63, O 1.64, C 1.85, C 1.86", "X's_neighbours_Å": "H 1.10, H 1.10, Si 1.86, Si 1.87", "angles_at_X_from_M_degrees": [107, 110, 115], "distances_Å": {"M–X": 1.86}, "Bader_charges": {"M": 3.04, "X": -1.4}, "gap_at_Γ_eV": {"r²SCAN+rVV10": 5.43, "PBE0-D3(BJ)": 7.13}}, "before the top": {"distances_Å": {"M–X": 1.86, "M–Y": 4.58, "Y–H": 0.97, "X–H": 2.98}, "Bader_charges": {"M": 3.04, "X": -1.44, "Y": -0.8, "H": 0.74}, "Y's_neighbours_Å": "H 0.97", "gap_at_Γ_eV": {"r²SCAN+rVV10": 5.43, "PBE0-D3(BJ)": 7.13}}, "top": {"distances_Å": {"M–X": 2.15, "M–Y": 2.01, "Y–H": 1.29, "X–H": 1.24}, "Bader_charges": {"M": 3.07, "X": -1.27, "Y": -0.8, "H": 0.39}, "gap_at_Γ_eV": {"r²SCAN+rVV10": 5.41, "PBE0-D3(BJ)": 7.11}}, "products": {"distances_Å": {"M–X": 3.27, "M–Y": 1.6, "Y–H": 2.5, "X–H": 1.1}, "Bader_charges": {"M": 3.17, "X": -0.68, "Y": -0.86, "H": 0.02}, "Y's_neighbours_Å": "Si 1.60", "gap_at_Γ_eV": {"r²SCAN+rVV10": 5.46, "PBE0-D3(BJ)": 7.17}}, "atoms_about_M_at_the_top_Å": "Si(M) 0.00 0.00 0.00; O 0.03 -0.34 -1.58; O -1.23 1.11 0.10; H(H) -0.03 -1.68 0.69; C 1.38 0.95 0.76; F(Y) 1.22 -1.55 0.38; C(X) -1.23 -1.49 0.94; H 1.50 0.60 1.79; H -1.95 -1.44 0.12; H 1.13 2.01 0.80; H -1.11 -2.58 1.09; Si 2.99 0.64 -0.06; Si -1.92 -0.86 2.58; O 0.75 -2.85 -1.89; O -0.62 -0.55 3.56; O 3.76 -0.61 0.59; H 2.26 -3.50 1.83; C -2.90 -2.31 3.25; H -2.35 -3.24 3.08", "rates": {"25 °C": {"log10_prefactor_per_s": 13.6, "log10_rate_once_there_per_s": -20.6, "log10_rate_at_1_bar_per_s": -20.7, "its_range_over_the_methods": [-23.0, -20.6], "free_energy_of_reaction_eV": -0.07}, "400 °C": {"log10_prefactor_per_s": 12.8, "log10_rate_once_there_per_s": -2.4, "log10_rate_at_1_bar_per_s": -5.6, "its_range_over_the_methods": [-7.1, -5.6], "free_energy_of_reaction_eV": 0.49}, "900 °C": {"log10_prefactor_per_s": 12.5, "log10_rate_once_there_per_s": 3.8, "log10_rate_at_1_bar_per_s": -0.8, "its_range_over_the_methods": [-1.7, -0.8], "free_energy_of_reaction_eV": 1.22}}}}, {"cell": 2, "atoms_M_and_X": [32, 35], "chosen_for": "a low top", "outcome": "The path has one saddle.", "over_the_free_gas_and_the_bare_film_eV": {"before the top": {"r²SCAN+rVV10": -0.54, "r²SCAN": -0.41, "rev-vdW-DF2": -0.46, "PBE0-D3(BJ)": -0.46}, "top": {"r²SCAN+rVV10": 1.06, "r²SCAN": 1.19, "rev-vdW-DF2": 1.13, "PBE0-D3(BJ)": 1.22}, "products": {"r²SCAN+rVV10": -1.59, "r²SCAN": -1.48, "rev-vdW-DF2": -1.45, "PBE0-D3(BJ)": -1.44}}, "barrier_eV": {"r²SCAN+rVV10": 1.6, "r²SCAN": 1.6, "rev-vdW-DF2": 1.59, "PBE0-D3(BJ)": 1.68}, "r²SCAN+rVV10": {"zero-point_energies_to_add_eV": {"before the top": 0.08, "top": -0.01, "products": 0.11}, "top's_imaginary_wavenumber_with_the_rest_of_the_film_held_per_cm": 373, "bare_film": {"M's_neighbours_Å": "O 1.63, O 1.65, C 1.85, C 1.87", "X's_neighbours_Å": "H 1.10, H 1.10, Si 1.85, Si 1.88", "angles_at_X_from_M_degrees": [107, 108, 120], "distances_Å": {"M–X": 1.85}, "Bader_charges": {"M": 3.03, "X": -1.43}, "gap_at_Γ_eV": {"r²SCAN+rVV10": 5.43, "PBE0-D3(BJ)": 7.13}}, "before the top": {"distances_Å": {"M–X": 1.86, "M–Y": 3.92, "Y–H": 0.96, "X–H": 3.33}, "Bader_charges": {"M": 3.04, "X": -1.45, "Y": -0.79, "H": 0.75}, "Y's_neighbours_Å": "H 0.96", "gap_at_Γ_eV": {"r²SCAN+rVV10": 5.52, "PBE0-D3(BJ)": 7.24}}, "top": {"distances_Å": {"M–X": 2.06, "M–Y": 2.04, "Y–H": 1.31, "X–H": 1.23}, "Bader_charges": {"M": 3.05, "X": -1.31, "Y": -0.81, "H": 0.42}, "gap_at_Γ_eV": {"r²SCAN+rVV10": 5.61, "PBE0-D3(BJ)": 7.35}}, "products": {"distances_Å": {"M–X": 3.56, "M–Y": 1.6, "Y–H": 2.51, "X–H": 1.09}, "Bader_charges": {"M": 3.16, "X": -0.72, "Y": -0.86, "H": 0.02}, "Y's_neighbours_Å": "Si 1.60", "gap_at_Γ_eV": {"r²SCAN+rVV10": 5.59, "PBE0-D3(BJ)": 7.31}}, "atoms_about_M_at_the_top_Å": "Si(M) 0.00 0.00 0.00; O -1.51 -0.21 -0.55; O 0.32 -1.46 0.76; H(H) 0.73 0.56 -1.60; C 0.38 1.18 1.38; F(Y) 0.11 1.65 -1.21; C(X) 1.15 -0.60 -1.60; H 0.68 -1.57 -1.41; H 1.47 1.09 1.55; H 0.22 2.22 1.08; H 2.22 -0.65 -1.39; Si 0.64 -0.52 -3.43; H -1.57 3.18 0.60; C -1.23 -0.53 -3.46; H 1.92 -3.34 -1.31; O 1.11 0.95 -3.96; H 0.55 4.28 -1.22; H 2.23 -2.39 -3.63", "rates": {"25 °C": {"log10_prefactor_per_s": 13.5, "log10_rate_once_there_per_s": -13.5, "log10_rate_at_1_bar_per_s": -13.6, "its_range_over_the_methods": [-15.2, -13.6], "free_energy_of_reaction_eV": -1.09}, "400 °C": {"log10_prefactor_per_s": 12.7, "log10_rate_once_there_per_s": 0.7, "log10_rate_at_1_bar_per_s": -2.3, "its_range_over_the_methods": [-3.5, -2.3], "free_energy_of_reaction_eV": -0.56}, "900 °C": {"log10_prefactor_per_s": 12.4, "log10_rate_once_there_per_s": 5.5, "log10_rate_at_1_bar_per_s": 1.1, "its_range_over_the_methods": [0.4, 1.1], "free_energy_of_reaction_eV": 0.13}}}}, {"cell": 2, "atoms_M_and_X": [32, 43], "chosen_for": "low products", "outcome": "The path has one saddle. The barrier counts from another minimum of the molecule's, which lies 0.12 eV under the path's start.", "over_the_free_gas_and_the_bare_film_eV": {"before the top": {"r²SCAN+rVV10": -0.54, "r²SCAN": -0.41, "rev-vdW-DF2": -0.47, "PBE0-D3(BJ)": -0.47}, "top": {"r²SCAN+rVV10": 1.22, "r²SCAN": 1.35, "rev-vdW-DF2": 1.29, "PBE0-D3(BJ)": 1.4}, "products": {"r²SCAN+rVV10": -1.72, "r²SCAN": -1.62, "rev-vdW-DF2": -1.53, "PBE0-D3(BJ)": -1.61}}, "barrier_eV": {"r²SCAN+rVV10": 1.75, "r²SCAN": 1.76, "rev-vdW-DF2": 1.76, "PBE0-D3(BJ)": 1.87}, "r²SCAN+rVV10": {"zero-point_energies_to_add_eV": {"before the top": 0.07, "top": -0.03, "products": 0.12}, "top's_imaginary_wavenumber_with_the_rest_of_the_film_held_per_cm": 561, "bare_film": {"M's_neighbours_Å": "O 1.63, O 1.65, C 1.85, C 1.87", "X's_neighbours_Å": "H 1.10, H 1.10, Si 1.87, Si 1.87", "angles_at_X_from_M_degrees": [107, 111, 116], "distances_Å": {"M–X": 1.87}, "Bader_charges": {"M": 3.03, "X": -1.46}, "gap_at_Γ_eV": {"r²SCAN+rVV10": 5.43, "PBE0-D3(BJ)": 7.13}}, "before the top": {"distances_Å": {"M–X": 1.87, "M–Y": 4.02, "Y–H": 0.96, "X–H": 4.65}, "Bader_charges": {"M": 3.04, "X": -1.43, "Y": -0.79, "H": 0.74}, "Y's_neighbours_Å": "H 0.96", "gap_at_Γ_eV": {"r²SCAN+rVV10": 5.52, "PBE0-D3(BJ)": 7.24}}, "top": {"distances_Å": {"M–X": 2.17, "M–Y": 2.01, "Y–H": 1.28, "X–H": 1.27}, "Bader_charges": {"M": 3.06, "X": -1.31, "Y": -0.8, "H": 0.42}, "gap_at_Γ_eV": {"r²SCAN+rVV10": 5.54, "PBE0-D3(BJ)": 7.26}}, "products": {"distances_Å": {"M–X": 3.58, "M–Y": 1.6, "Y–H": 2.42, "X–H": 1.09}, "Bader_charges": {"M": 3.16, "X": -0.77, "Y": -0.86, "H": 0.0}, "Y's_neighbours_Å": "Si 1.60", "gap_at_Γ_eV": {"r²SCAN+rVV10": 5.65, "PBE0-D3(BJ)": 7.38}}, "atoms_about_M_at_the_top_Å": "Si(M) 0.00 0.00 0.00; O -1.58 -0.20 -0.33; O 0.29 -1.30 0.99; H(H) 0.06 1.76 0.46; C 1.28 -0.29 -1.29; F(Y) -0.18 1.84 -0.79; C(X) 0.39 1.38 1.62; H 1.85 -1.19 -1.03; H 1.98 0.55 -1.30; H 1.46 1.11 1.71; Si -2.37 -0.64 -1.69; H 0.43 2.49 1.69; Si -0.44 0.90 3.25; O -0.21 -0.69 3.46; H -1.66 3.29 0.84; O -2.03 1.14 3.27; H 0.47 4.42 -1.01", "rates": {"25 °C": {"log10_prefactor_per_s": 13.9, "log10_rate_once_there_per_s": -15.8, "log10_rate_at_1_bar_per_s": -15.8, "its_range_over_the_methods": [-17.9, -15.8], "free_energy_of_reaction_eV": -1.2}, "400 °C": {"log10_prefactor_per_s": 12.9, "log10_rate_once_there_per_s": -0.2, "log10_rate_at_1_bar_per_s": -3.2, "its_range_over_the_methods": [-4.6, -3.2], "free_energy_of_reaction_eV": -0.65}, "900 °C": {"log10_prefactor_per_s": 12.6, "log10_rate_once_there_per_s": 5.1, "log10_rate_at_1_bar_per_s": 0.7, "its_range_over_the_methods": [-0.1, 0.7], "free_energy_of_reaction_eV": 0.06}}}}, {"cell": 3, "atoms_M_and_X": [9, 38], "chosen_for": "being typical", "outcome": "The path has one saddle. The barrier counts from another minimum of the molecule's, which lies 0.06 eV under the path's start.", "over_the_free_gas_and_the_bare_film_eV": {"before the top": {"r²SCAN+rVV10": -0.56, "r²SCAN": -0.41, "rev-vdW-DF2": -0.49, "PBE0-D3(BJ)": -0.45}, "top": {"r²SCAN+rVV10": 1.5, "r²SCAN": 1.64, "rev-vdW-DF2": 1.54, "PBE0-D3(BJ)": 1.68}, "products": {"r²SCAN+rVV10": -0.76, "r²SCAN": -0.61, "rev-vdW-DF2": -0.63, "PBE0-D3(BJ)": -0.58}}, "barrier_eV": {"r²SCAN+rVV10": 2.06, "r²SCAN": 2.05, "rev-vdW-DF2": 2.03, "PBE0-D3(BJ)": 2.13}, "r²SCAN+rVV10": {"zero-point_energies_to_add_eV": {"before the top": 0.07, "top": -0.04, "products": 0.13}, "top's_imaginary_wavenumber_with_the_rest_of_the_film_held_per_cm": 562, "bare_film": {"M's_neighbours_Å": "O 1.62, O 1.64, C 1.85, C 1.87", "X's_neighbours_Å": "H 1.10, H 1.10, Si 1.85, Si 1.86", "angles_at_X_from_M_degrees": [105, 109, 118], "distances_Å": {"M–X": 1.85}, "Bader_charges": {"M": 3.05, "X": -1.41}, "gap_at_Γ_eV": {"r²SCAN+rVV10": 5.35, "PBE0-D3(BJ)": 7.01}}, "before the top": {"distances_Å": {"M–X": 1.85, "M–Y": 3.45, "Y–H": 0.96, "X–H": 4.31}, "Bader_charges": {"M": 3.04, "X": -1.43, "Y": -0.8, "H": 0.75}, "Y's_neighbours_Å": "H 0.96", "gap_at_Γ_eV": {"r²SCAN+rVV10": 5.36, "PBE0-D3(BJ)": 7.03}}, "top": {"distances_Å": {"M–X": 2.1, "M–Y": 1.95, "Y–H": 1.3, "X–H": 1.25}, "Bader_charges": {"M": 3.08, "X": -1.34, "Y": -0.8, "H": 0.42}, "gap_at_Γ_eV": {"r²SCAN+rVV10": 5.36, "PBE0-D3(BJ)": 7.02}}, "products": {"distances_Å": {"M–X": 3.56, "M–Y": 1.59, "Y–H": 2.31, "X–H": 1.09}, "Bader_charges": {"M": 3.16, "X": -0.73, "Y": -0.86, "H": 0.0}, "Y's_neighbours_Å": "Si 1.59", "gap_at_Γ_eV": {"r²SCAN+rVV10": 5.29, "PBE0-D3(BJ)": 6.93}}, "atoms_about_M_at_the_top_Å": "Si(M) 0.00 0.00 0.00; O -1.40 -0.54 0.62; O 0.36 1.03 1.28; H(H) -0.47 0.41 -1.69; C 1.65 -0.83 -0.20; F(Y) -0.53 -0.89 -1.65; C(X) -0.18 1.58 -1.37; H 0.83 1.89 -1.06; H 2.41 -0.16 0.22; H 1.85 -0.93 -1.28; H -0.06 1.55 -2.47; Si -1.41 2.95 -1.00; O -0.76 3.60 0.33; O -2.88 2.35 -0.62; H -0.03 2.16 -4.14", "rates": {"25 °C": {"log10_prefactor_per_s": 14.0, "log10_rate_once_there_per_s": -20.8, "log10_rate_at_1_bar_per_s": -20.8, "its_range_over_the_methods": [-22.3, -20.4], "free_energy_of_reaction_eV": -0.23}, "400 °C": {"log10_prefactor_per_s": 13.0, "log10_rate_once_there_per_s": -2.4, "log10_rate_at_1_bar_per_s": -5.3, "its_range_over_the_methods": [-6.6, -5.3], "free_energy_of_reaction_eV": 0.34}, "900 °C": {"log10_prefactor_per_s": 12.7, "log10_rate_once_there_per_s": 3.9, "log10_rate_at_1_bar_per_s": -0.5, "its_range_over_the_methods": [-1.2, -0.5], "free_energy_of_reaction_eV": 1.08}}}}, {"cell": 3, "atoms_M_and_X": [31, 38], "chosen_for": "being typical", "outcome": "The path has one saddle. The barrier counts from another minimum of the molecule's, which lies 0.18 eV under the path's start.", "over_the_free_gas_and_the_bare_film_eV": {"before the top": {"r²SCAN+rVV10": -0.55, "r²SCAN": -0.42, "rev-vdW-DF2": -0.48, "PBE0-D3(BJ)": -0.47}, "top": {"r²SCAN+rVV10": 1.49, "r²SCAN": 1.63, "rev-vdW-DF2": 1.5, "PBE0-D3(BJ)": 1.67}, "products": {"r²SCAN+rVV10": -0.9, "r²SCAN": -0.74, "rev-vdW-DF2": -0.73, "PBE0-D3(BJ)": -0.72}}, "barrier_eV": {"r²SCAN+rVV10": 2.04, "r²SCAN": 2.06, "rev-vdW-DF2": 1.98, "PBE0-D3(BJ)": 2.14}, "r²SCAN+rVV10": {"zero-point_energies_to_add_eV": {"before the top": 0.07, "top": -0.03, "products": 0.12}, "top's_imaginary_wavenumber_with_the_rest_of_the_film_held_per_cm": 567, "bare_film": {"M's_neighbours_Å": "O 1.63, O 1.64, C 1.86, C 1.87", "X's_neighbours_Å": "H 1.10, H 1.10, Si 1.85, Si 1.86", "angles_at_X_from_M_degrees": [108, 110, 118], "distances_Å": {"M–X": 1.86}, "Bader_charges": {"M": 3.04, "X": -1.41}, "gap_at_Γ_eV": {"r²SCAN+rVV10": 5.35, "PBE0-D3(BJ)": 7.01}}, "before the top": {"distances_Å": {"M–X": 1.86, "M–Y": 5.73, "Y–H": 0.95, "X–H": 5.33}, "Bader_charges": {"M": 3.04, "X": -1.39, "Y": -0.79, "H": 0.76}, "Y's_neighbours_Å": "H 0.95", "gap_at_Γ_eV": {"r²SCAN+rVV10": 5.37, "PBE0-D3(BJ)": 7.04}}, "top": {"distances_Å": {"M–X": 2.19, "M–Y": 2.02, "Y–H": 1.27, "X–H": 1.26}, "Bader_charges": {"M": 3.05, "X": -1.29, "Y": -0.8, "H": 0.41}, "gap_at_Γ_eV": {"r²SCAN+rVV10": 5.37, "PBE0-D3(BJ)": 7.04}}, "products": {"distances_Å": {"M–X": 3.67, "M–Y": 1.6, "Y–H": 2.26, "X–H": 1.09}, "Bader_charges": {"M": 3.15, "X": -0.75, "Y": -0.86, "H": 0.01}, "Y's_neighbours_Å": "Si 1.60", "gap_at_Γ_eV": {"r²SCAN+rVV10": 5.39, "PBE0-D3(BJ)": 7.06}}, "atoms_about_M_at_the_top_Å": "Si(M) 0.00 0.00 0.00; O 0.41 0.37 1.52; O -1.43 -0.79 0.29; H(H) 1.57 -0.82 -0.42; C -0.42 1.29 -1.26; F(Y) 1.91 0.39 -0.51; C(X) 0.97 -1.93 -0.34; H 0.05 -2.24 -0.84; H 0.37 2.05 -1.19; H -1.38 1.75 -0.98; H 1.75 -2.19 -1.08; H 1.12 -0.91 -2.72; Si 1.30 -2.99 1.16; O 1.77 -2.17 2.49; H 2.82 1.04 -2.59; O -0.11 -3.70 1.52; C 2.68 -4.15 0.68; H 2.45 -4.51 -0.34", "rates": {"25 °C": {"log10_prefactor_per_s": 13.7, "log10_rate_once_there_per_s": -20.7, "log10_rate_at_1_bar_per_s": -20.8, "its_range_over_the_methods": [-22.6, -19.8], "free_energy_of_reaction_eV": -0.38}, "400 °C": {"log10_prefactor_per_s": 12.8, "log10_rate_once_there_per_s": -2.5, "log10_rate_at_1_bar_per_s": -5.4, "its_range_over_the_methods": [-6.7, -5.4], "free_energy_of_reaction_eV": 0.18}, "900 °C": {"log10_prefactor_per_s": 12.5, "log10_rate_once_there_per_s": 3.7, "log10_rate_at_1_bar_per_s": -0.6, "its_range_over_the_methods": [-1.4, -0.6], "free_energy_of_reaction_eV": 0.9}}}}], "run_times": ["r²SCAN+rVV10 relaxation of the film alone, in VASP, 3 runs (128 atoms): 240 to 320 s each on 16 vCPUs (AMD EPYC, Intel Xeon).", "a search for the reaction's paths with the learned potential PET-MAD and D3(BJ), 3 runs (130 atoms): 3,446 to 5,741 s each on 8 vCPUs (AMD EPYC).", "r²SCAN+rVV10 search for the saddle and its two sides, in VASP, with the learned potential PET-MAD choosing the steps, 6 runs (130 atoms): 1,828 to 2,947 s each on 16 vCPUs (AMD EPYC, Intel Xeon).", "r²SCAN+rVV10 relaxation of the products, in VASP, with the learned potential PET-MAD choosing the steps, 6 runs (130 atoms): 193 to 318 s each on 16 vCPUs (AMD EPYC, Intel Xeon).", "single points in r²SCAN+rVV10, then rev-vdW-DF2, then r²SCAN, then PBE0-D3(BJ), in VASP, 22 runs (2 to 130 atoms): 238 to 2,111 s each on 16 vCPUs (AMD EPYC, Intel Xeon).", "r²SCAN+rVV10 vibrations of the reacting atoms, by finite differences, in VASP, 24 runs (128 to 130 atoms): 921 to 4,275 s each on 16 vCPUs (AMD EPYC, Intel Xeon).", "r²SCAN+rVV10 single points with no spin, opposed spins and as a triplet, in VASP, 12 runs (130 atoms): 471 to 975 s each on 16 vCPUs (AMD EPYC, Intel Xeon).", "r²SCAN+rVV10 relaxation of the film once the gas is taken out, in VASP, with the learned potential PET-MAD choosing the steps, 6 runs (128 atoms): 184 to 278 s each on 16 vCPUs (AMD EPYC, Intel Xeon).", "r²SCAN+rVV10 relaxation and vibrations of the free gas, in VASP (2 atoms): 341 s on 16 vCPUs (Intel Xeon)."]}